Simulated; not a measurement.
{"formula": "KInBr4", "space_group": "Pnna", "property": "effective masses", "method": {"name": "r²SCAN+rVV10 without spin–orbit coupling or phonons, as the bare bands' conductivity masses, averaged over each edge's carriers at 300 K", "program": "The DFT code and BoltzTraP2 26.3.1", "known_error": "We have no test on bands as narrow as its holes', whose masses depend strongly on the functional, and whose real carriers often hop as small polarons, while in our tests the electrons' masses of 12 semiconductors were 8% off HSE06's."}, "notes": ["A carrier's mass is the harmonic mean over directions.", "The distance to the next band is the least at one k-point, among the states within 0.1 eV of the edge.", "Spin–orbit coupling on its heavy atoms can change the masses markedly.", "The remaining notes are on the crystal's structure and ground state.", "The gap of a halide in r²SCAN+rVV10 is typically 25 to 35% too narrow, by our tests."], "values": {"electron_mass_mₑ": 0.46, "electron_masses_by_direction_mₑ": {"along a": 0.45, "along b": 0.47, "along c": 0.48}, "electron_density_of_states_mass_mₑ": 0.45, "effective_density_of_conduction_states_at_300_K_per_cm3": 7.5e+18, "conduction_bottom_at": "Γ", "distance_to_the_next_conduction_band_eV": 0.26, "hole_mass_mₑ": 6.4, "hole_masses_by_direction_mₑ": {"along a": 4.6, "along b": 7.1, "along c": 9.0}, "hole_density_of_states_mass_mₑ": 6.5, "effective_density_of_valence_states_at_300_K_per_cm3": 4.2e+20, "valence_top_at": "Γ", "distance_to_the_next_valence_band_eV": 0.0}, "structure": {"cell": {"a": 7.864, "b": 10.199, "c": 10.325}, "sites": [["K", "4d", 0.177, 0.25, 0.25], ["In", "4c", 0.25, 0, 0.6793], ["Br", "8e", 0.0049, 0.546, 0.3208], ["Br", "8e", 0.1521, 0.6923, 0.9549]], "relaxed_in": "r²SCAN+rVV10", "starting_structure": "a measured one from the Crystallography Open Database"}, "ground_state": {"method": "r²SCAN+rVV10", "program": "dft", "energy_above_hull_meV_per_atom": 0, "magnetic_order": "none"}, "run_times": {"this_property": ["r²SCAN+rVV10 single point with band energies, 6 runs (24 atoms, 3×3×3 k-mesh): from 7 s (bands at 4 k-points) to 60 s (bands at 320 k-points) on 16 vCPUs (AMD EPYC), summing to 3.6 min.", "BoltzTraP2, band interpolation and Boltzmann transport (24 atoms, 16 bands, 365 irreducible k-points): 9 s on 4 vCPUs (AMD EPYC).", "Together these used 59 vCPU-minutes."]}}